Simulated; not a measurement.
{"formula": "Zr6ZnSn", "space_group": "Pm-3", "property": "electric field gradients and quadrupole couplings", "method": {"name": "r²SCAN", "program": "dft", "known_error": "In our tests on 74 crystals, 83 quadrupole couplings of various elements lay typically 10% from the measured ones, and within 25% four times in five, though small ones can be far off."}, "notes": ["The gradients are for atoms at rest. Vzz is the tensor's principal value of largest size. A coupling is the size of eQVzz/h, for the isotope's tabulated quadrupole moment Q (Stone, IAEA, INDC(NDS)-0833, 2021).", "Spin–orbit coupling is left out, which can move the gradients at and beside Sn. In our tests it moved some heavy elements' by next to nothing, and Bi's in Bi₂Se₃ by over half."], "structure": {"cell": {"a": 5.569}, "sites": [["Zr", "6f", 0.2453, 0, 0.5], ["Zn", "1a", 0, 0, 0], ["Sn", "1b", 0.5, 0.5, 0.5]], "relaxed_in": "r²SCAN", "starting_structure": "a calculated one from the Alexandria database"}, "values": {"sites": {"Zr": {"Vzz_1e21_V_per_m2": 10.0, "asymmetry": 0.18, "Vzz_axis": "along ⟨100⟩ (towards a neighbouring Zr)", "isotope": "91Zr", "quadrupole_coupling_size_MHz": 42.7, "highest_NQR_line_MHz": 12.7}, "Zn": {"Vzz_1e21_V_per_m2": 0.0}, "Sn": {"Vzz_1e21_V_per_m2": 0.0}}}, "ground_state": {"method": "r²SCAN", "program": "dft", "energy_above_hull_meV_per_atom": 44, "magnetic_order": "none"}, "run_times": {"this_property": ["r²SCAN single point with electric field gradients (8 atoms, 2,662 k-points): 12 s on 16 vCPUs (AMD EPYC).", "r²SCAN single point with electric field gradients (8 atoms, 1,024 k-points): 16 s on 4 vCPUs (AMD EPYC).", "Together these used 4.3 vCPU-minutes."]}}